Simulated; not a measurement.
{"formula": "ScTiFe4", "space_group": "F-43m", "property": "surface energy and work function", "of": {"face": "(1 1 1)", "terminations": ["Sc, with 3 Fe at 1.50 Å beneath it as cut", "Fe, with Ti at 0.50 Å beneath it as cut"]}, "method": {"name": "r²SCAN on a slab", "program": "dft", "known_error": "In our r²SCAN tests on four faces of Fe and Ni, work functions were 0.25 to 1.0 eV too low, and Fe's mean surface energy matched measurement; other magnets' are untested."}, "notes": ["The slab was started in the crystal's magnetic order, and no other was tried at the face.", "The surface stress is rough: in our test on one face of a metal, it went from 0.8 to 1.9 N/m with the mesh and the thickness.", "The moments are sizes, for each element's outermost atoms, however deep those lie. Each is within a sphere whose radius is about 0.4 of its atom's shortest bond, so a change in that bond at the face changes the value by that alone.", "The cut breaks 28.7 Sc–Fe (2.88 Å), 14.4 Fe–Fe (2.45 Å), 14.4 Sc–Ti (3.01 Å) and 14.4 Ti–Fe (2.88 Å) bonds per nm², for the two new faces together.", "The slab's two sides differ, so its energy and stress are their means, and any pair of numbers is in the order of the terminations.", "The slab is bare and stoichiometric. A learned potential (PET-OMat) chose its cut and starting positions, from which r²SCAN relaxed it, with its middle held. A reconstruction may have been missed, and no other thickness was tried.", "The remaining notes are on the crystal's structure and ground state.", "r²SCAN can give a metal moments that are too large, or that the real one lacks, and can choose the wrong order."], "structure": {"cell": {"a": 6.947}, "sites": [["Sc", "4a", 0, 0, 0], ["Ti", "4c", 0.25, 0.25, 0.25], ["Fe", "16e", 0.6251, 0.6251, 0.6251]], "relaxed_in": "r²SCAN", "starting_structure": "a calculated one from the Alexandria database", "slab": {"atoms": 18, "thickness_A": 12.0, "surface_cell": {"a": 4.91, "b": 4.91, "gamma": 120.0}}}, "values": {"mean_surface_energy_J_per_m2": 2.53, "work_function_eV": [2.53, 3.63], "mean_tensile_surface_stress_averaged_over_directions_N_per_m": 2.3, "outer_atoms_move_out_from_slab_middle_A": [{"Sc": -0.08}, {"Fe": -0.1}], "moment_within_spheres_of_topmost_atoms_μB": [{"Sc": 0.63, "Fe": 2.62, "Ti": 1.35}, {"Sc": 0.59, "Fe": 2.88, "Ti": 1.54}], "their_moment_within_spheres_in_the_crystal_μB": [{"Sc": 0.58, "Fe": 2.55, "Ti": 1.4}, {"Sc": 0.58, "Fe": 2.55, "Ti": 1.4}]}, "ground_state": {"method": "r²SCAN", "program": "dft", "energy_above_hull_meV_per_atom": 0, "magnetic_order": "ferrimagnetic"}, "notes_on_the_results": {"notes": ["Another cut of this face gives 2.33 J/m², as the mean of its two sides."]}, "run_times": {"this_property": ["The learned potential PET-OMat, first guess at the structure, which DFT may not use (6 atoms): 12 s on 4 vCPUs (AMD EPYC).", "The learned potential PET-OMat, screening and relaxations of candidate slabs, 4 runs (at most 96 atoms): from 31 s (1 face) to 1.9 min (7 faces) on 16 vCPUs, summing to 3.7 min.", "r²SCAN relaxation in a fixed cell, 8 runs (spin-polarised, cell with vacuum): from 32 s (18 atoms, 64 k-points, 5 steps) to 8.7 min (60 atoms, 24 k-points, 5 steps) on 16 vCPUs, summing to 30 min.", "r²SCAN single point, 13 runs (spin-polarised): from 19 s (18 atoms, 121 k-points, cell with vacuum) to 7.5 min (36 atoms, 64 k-points, cell with vacuum) on 16 vCPUs, summing to 44 min.", "r²SCAN single point, 2 runs (6 atoms, spin-polarised): 3.3 min (2,057 k-points) and 3.5 min (2,299 k-points) on 4 vCPUs (Intel Xeon).", "Together these used 21 vCPU-hours.", "These runs were for 8 cuts of its faces together."]}}